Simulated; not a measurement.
{"formula": "Cu4Sn7S16", "space_group": "R3m", "property": "refractive index and optical absorption", "method": {"name": "r²SCAN by independent particles, moved to HSE06's gap, without excitons, local fields, phonons or spin–orbit coupling", "program": "dft", "known_error": "In our tests on 54 crystals with direct gaps over 1.2 eV, it missed the refractive index measured below the gap by 3% on average, while Abbe numbers were about a quarter too high, and absorption near the edge was often only half the measured."}, "notes": ["The onsets share the error of HSE06's gap. In our tests on 80 compounds of Cu or Ag, HSE06 missed the measured gap by 0.35 eV on average, and was usually too narrow.", "The remaining notes are on the crystal's structure and ground state.", "r²SCAN puts Cu's and Ag's filled d levels too high, so such a compound's gap is typically 0.6 to 1.1 eV too narrow, and can close."], "caution": "Some of these results are doubtful; see the notes after them.", "structure": {"cell": {"a": 7.382, "c": 36.37}, "sites": [["Cu", "3a", 0, 0, 0], ["Cu", "3a", 0, 0, 0.1076], ["Cu", "3a", 0, 0, 0.295], ["Cu", "3a", 0, 0, 0.5875], ["Sn", "3a", 0, 0, 0.7981], ["Sn", "9b", 0.1634, 0.8366, 0.3776], ["Sn", "9b", 0.1659, 0.8341, 0.8799], ["S", "3a", 0, 0, 0.1713], ["S", "3a", 0, 0, 0.4191], ["S", "3a", 0, 0, 0.6725], ["S", "3a", 0, 0, 0.9207], ["S", "9b", 0.159, 0.841, 0.2533], ["S", "9b", 0.1616, 0.8384, 0.7538], ["S", "9b", 0.171, 0.829, 0.5049], ["S", "9b", 0.1736, 0.8264, 0.0038]], "relaxed_in": "r²SCAN", "starting_structure": "a calculated one from the Materials Project"}, "values": {"refractive_index_at_long_wavelengths": 3.15, "electronic_permittivity": 9.94, "refractive_index_at_589_nm": 3.0, "refractive_index_at_589_nm_by_polarisation": {"across c": 3.03, "along c": 2.95}, "birefringence_at_long_wavelengths": 0.211, "birefringence_at_589_nm": 0.086, "abbe_number": null, "onset_of_direct_absorption_at_1_per_μm_eV": 0.92, "onset_above_band_gap_eV": 0.18, "onset_of_direct_absorption_at_10_per_μm_eV": 0.99, "direct_absorption_at_589_nm_per_μm": 11, "efficiency_of_an_ideal_solar_cell_0.5_μm_thick_by_direct_absorption_percent": 21.6}, "ground_state": {"method": "r²SCAN", "program": "dft", "energy_above_hull_meV_per_atom": 13, "magnetic_order": "none"}, "notes_on_the_results": {"notes": ["Every transition is moved up by 0.54 eV, which makes the least direct gap 0.82 eV, as in HSE06. The band gap in HSE06 is 0.73 eV, and without phonons nothing is absorbed between the two.", "The transition across r²SCAN's least direct gap, at Γ, is forbidden or nearly so: its Kane energy 2|p|²/m is under 0.01 eV. The first transition at that point whose mean Kane energy is 1 eV or more lies 1.01 eV higher.", "Up to 8 eV, the mean ε₂, smoothed by 0.1 eV, has peaks of 7.7 at 1.1 eV, 4.7 at 3.2 eV and 11 at 6.6 eV.", "Light of 589 nm lies above the direct gap, so the index there is the real part of a complex one, which we haven't tested and which can change fast with the wavelength. The mean index doesn't rise from 656 nm to 486, where it is 3.02 and 3.00, so it has no Abbe number.", "Sunlight (AM1.5G) offers 58.7 mA/cm² above the band gap of 0.73 eV, of which a film 500 nm thick on a mirror, with no reflection at its front, absorbs 51.9 by direct transitions. With only the radiative loss of a perfect absorber with that gap, a film's efficiency would be 21.6%. That is as uncertain as the absorption near the edge.", "The shift exceeds the gap that it corrects, so the strength of the absorption near the edge is uncertain.", "The remaining notes are on the crystal's structure and ground state.", "The ground state's band edges weren't searched for again with spin–orbit coupling, so its gap with that may be too wide."]}, "run_times": {"this_property": ["HSE06 single point, 2 runs (27 atoms, 32 k-points): 38 to 46 s each on 32 vCPUs (AMD EPYC).", "HSE06 single point with band energies (27 atoms, 32 k-points, bands at 3 k-points): 86 s on 32 vCPUs (AMD EPYC).", "r²SCAN single point with independent-particle optics (27 atoms, 108 k-points, 243 bands, k·p interpolation between the k-points): 66 s on 16 vCPUs (AMD EPYC).", "r²SCAN single point with independent-particle optics (27 atoms, 108 k-points, 1 k-point for the optics, 33 empty bands): 43 s on 16 vCPUs (AMD EPYC).", "Together these used 2.0 vCPU-hours."]}}